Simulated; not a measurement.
{"formula": "La6Pd2N", "space_group": "P2_1/c", "property": "plasma frequency and Fermi velocity", "method": {"name": "r²SCAN", "program": "The DFT code and BoltzTraP2 26.3.1", "known_error": "In our tests on 28 metals, its plasma frequencies missed the measured ones by 13% in the median and were mostly too high, most of all in the magnets Fe and FeSn, at 1.7 and 2.6 times the measured."}, "notes": ["BoltzTraP2 interpolated the bands from 2286 irreducible k-points. The sums over the Fermi surface are at 300 K, without spin–orbit coupling. The plasma frequency is Drude's, unscreened. All electrons are taken to have one mean free path λ, which isn't calculated. Correlations that make electrons heavier are left out."], "values": {"plasma_frequency_eV": 1.85, "rms_fermi_velocity_1e5_m_per_s": 2.08, "resistivity_times_mean_free_path_1e-16_ohm_m2": 32.0, "lowest_plasma_frequency_eV": 1.64, "highest_plasma_frequency_eV": 2.02, "resistivity_times_mean_free_path_along_best_axis_1e-16_ohm_m2": 28.8, "resistivity_times_mean_free_path_along_worst_axis_1e-16_ohm_m2": 39.1}, "structure": {"cell": {"a": 6.764, "b": 7.373, "c": 12.257, "beta": 122.26}, "sites": [["La", "4e", 0.113, 0.1941, 0.4419], ["La", "4e", 0.2556, 0.6657, 0.4384], ["La", "4e", 0.36, 0.0341, 0.234], ["Pd", "4e", 0.1844, 0.104, 0.7423], ["N", "2a", 0, 0, 0]], "relaxed_in": "r²SCAN", "starting_structure": "a calculated one from the Alexandria database"}, "ground_state": {"method": "r²SCAN", "program": "dft", "energy_above_hull_meV_per_atom": 17, "magnetic_order": "none"}, "notes_on_the_results": {"notes": ["The plasma frequency is 2.02 eV at 14° from the normal to the ab plane, 1.88 along b and 1.64 at 14° from a, with a root mean square of 1.85. On their own k-mesh, these sums have 0.87 states per eV and atom at the Fermi level.", "The resistivity times λ is 28.8 × 10⁻¹⁶ Ω m² at 14° from the normal to the ab plane, 30.0 along b and 39.1 at 14° from a, with a harmonic mean of 32.0."]}, "run_times": {"this_property": ["r²SCAN single point with band energies, 11 runs (18 atoms, 90 k-points): from 41 s (bands at 310 k-points) to 88 s (bands at 762 k-points) on 16 vCPUs, summing to 11 min.", "BoltzTraP2, band interpolation and Boltzmann transport, 5 runs (18 atoms): from 2 s (12 bands, 310 irreducible k-points) to 27 s (12 bands, 2,286 irreducible k-points) on 4 vCPUs (AMD EPYC), summing to 40 s.", "Together these used 3.1 vCPU-hours."]}}